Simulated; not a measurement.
{"material": "amorphous C₇₉B₁₂H₉ at 2.801 g/cm³", "family": "covalent amorphous films", "design": {"base": "C", "second": "H", "second_percent": 9, "third": "B", "third_percent": 12, "fourth": null, "fourth_percent": 0, "packing": 89}, "nominal_atomic_percent": {"B": 12.0, "C": 79.0, "H": 9.0}, "method": "Learned potentials (NEPs) cooled 6 melts of about 105 atoms (starting temperature 4000 K) at 8.8 to 140 K/ps, at the design's density. Of several coolings of each, the amorphous one of lowest energy was annealed by the learned potential PET-MAD. The amorphous ones were 6 from NEP89. r²SCAN+rVV10 then relaxed each glass's atoms at 0 K. Springs hindered gas molecules from forming while it was hot, and where there is Si they also hinder any O from bonding to C or H. The density is an input. So fast a quench leaves far more dangling bonds than a real film has, and the composition may really crystallise or unmix. VASP then calculated the cells in r²SCAN+rVV10 at one k-point, without spin. A cell counts as relaxed if no force is over 0.15 eV/Å. A learned potential proposes how the ions follow a strain or a field, and directions in which it slides are pinned. That can leave one cell's modulus a fifth too high. The moduli are Voigt's averages, an upper bound. Neighbours are counted within 0.4 Å of the sum of their covalent radii but not across four-membered rings, and their means are over the atoms other than hydrogen. The mean bond length averages each kind of bond's median, and leaves out bonds to hydrogen. The formation energy is from the elements' crystals and molecules, whose runs had their own cutoff and k-meshes, with no correction. The electrons' responses are plain r²SCAN's. The spectrum is of independent electrons on a finer mesh, with the empty bands raised by HSE06's shift. The index is at 633 nm, from ε∞ in a finite field, with that spectrum's dispersion. A defect's absorption can pull a cell's index below √ε∞.", "check_against_measurements": {"summary": "Against measurements on deposited films, at their measured densities, this method's mean error, and its root-mean-square error in a change, were: Young's modulus 15% high and 31% (9 cases, and 4 with no value); index 31% high and 76% (10 cases, and 7 with no value); dielectric constant κ 4% low and 23% (13 cases, and 1 with no value). Over amorphous materials of all sorts, they were 1% high and 2% for 50 bond lengths, and 1% high and 13% for 53 coordination numbers. The index did no better than predicting no change. No formation energy or thermal conductivity was compared.", "properties": {"Young's modulus": {"bar": "missed, with an error in a change of 31%, against a bar of 22% and 143% for predicting no change", "least_change_taken_as_resolved": "37%"}, "dielectric constant κ": {"bar": "missed, with an error in a change of 23%, against a bar of 15% and 40% for predicting no change", "least_change_taken_as_resolved": "27%"}, "mean bond length": {"bar": "missed, with an error in a change of 2.7% among films, against a bar of 2% and 22% for predicting no change", "least_change_taken_as_resolved": "4%"}, "mean coordination number": {"bar": "missed, with an error in a change of 13% (15% among films), against a bar of 10% and 69% for predicting no change", "least_change_taken_as_resolved": "17%"}}, "failed": {"refractive index": "an error in a change of 76%, against a bar of 3.5% and 18% for predicting no change"}}, "density_g_per_cm3": {"mean": 2.801, "standard_error": 0.0, "cells": 6}, "youngs_modulus_gpa": {"mean": 522.066, "standard_error": 15.049, "cells": 6}, "mean_coordination": {"mean": 3.651, "standard_error": 0.031, "cells": 6}, "mean_bond_length_angstrom": {"mean": 1.53, "standard_error": 0.006, "cells": 6}, "formation_energy_ev_per_atom": {"mean": 0.474, "standard_error": 0.018, "cells": 6}, "pressure_gpa": {"mean": 10.73, "standard_error": 2.269, "cells": 6}, "reuss_lower_bound_on_youngs_modulus_gpa": 488.646, "neighbours": {"B": {"B": {"number": 0.267, "median_distance_angstrom": 1.75}, "C": {"number": 3.253, "median_distance_angstrom": 1.587}, "H": {"number": 0.133, "median_distance_angstrom": 1.328}}, "C": {"B": {"number": 0.49, "median_distance_angstrom": 1.587}, "C": {"number": 3.056, "median_distance_angstrom": 1.508}, "H": {"number": 0.104, "median_distance_angstrom": 1.092}}, "H": {"B": {"number": 0.175, "median_distance_angstrom": 1.328}, "C": {"number": 0.912, "median_distance_angstrom": 1.092}}}, "notes_on_the_results": {"remarks": ["Cell 1 gave no response to a field. The electrons didn't reach self-consistency.", "Cell 2 gave no response to a field. Its gap in r²SCAN is under 0.25 eV, which is too narrow for a finite field.", "Cell 3 gave no response to a field. Its ε∞ was very uneven or far too large, as a level in the gap can make it, and is left out.", "Cell 4 gave no response to a field. The electrons didn't reach self-consistency.", "HSE06's highest filled and lowest empty levels at Γ, which may be a defect's, lie 0.90, 0.54, 0.48, 1.06 eV apart in the cells. It puts the six levels on each side of the gap 0.60 eV further apart, on average, than r²SCAN does."]}, "run_times": ["melt and quenches on learned NEPs in LAMMPS, and an anneal on PET-MAD-S 1.6, 6 runs (104 to 106 atoms): 3,708 to 6,597 s each on 4 vCPUs (AMD EPYC, Intel Xeon).", "r²SCAN+rVV10 relaxation in VASP, 6 runs (104 to 106 atoms): 265 to 640 s each on 16 vCPUs (AMD EPYC).", "r²SCAN response to a field in VASP, with no result, 3 runs: 47 to 2,070 s each on 16 vCPUs (AMD EPYC, Intel Xeon).", "r²SCAN+rVV10 elastic constants in VASP, 6 runs (104 to 106 atoms): 656 to 1,146 s each on 16 vCPUs (AMD EPYC).", "HSE06 levels in VASP, 4 runs (105 to 106 atoms): 40 to 67 s each on 16 vCPUs (AMD EPYC, Intel Xeon).", "r²SCAN optical spectrum in VASP, 4 runs (105 to 106 atoms): 176 to 325 s each on 16 vCPUs (AMD EPYC, Intel Xeon).", "r²SCAN response to a field in VASP (105 atoms): 1,116 s on 16 vCPUs (Intel Xeon).", "r²SCAN+rVV10 force constants in VASP (105 atoms): 445 s on 16 vCPUs (AMD EPYC)."]}